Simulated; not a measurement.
{"formula": "Fe2Pt5Al", "space_group": "Pbam", "property": "relaxed structure and formation energy", "method": {"name": "r²SCAN", "program": "our DFT code", "known_error": "On magnetic metals in our tests, it missed measured formation enthalpies by 0.08 eV per atom and volumes by 2% on average. Its competing phases and elements may have used any of our builds. Put on one zero, their energies agreed within 0.13 meV per atom in nine of ten, but about one magnetic run in fifty ended in another state."}, "notes": ["A learned potential took the relaxation's first steps, and DFT finished it. No distortion of lower symmetry was looked for, except any that an order of spins or orbitals brings, so the crystal may be unstable against one.", "The values with spin–orbit coupling rest on a further run, with no atom moved and the spins started along c. All the others leave it out. In our tests on six compounds, our DFT code and VASP differed by 0.01 eV per atom on average in the coupling's effect on the formation energy.", "The hull is built from a list of measured and predicted phases of these elements, in the same method. Most of those were relaxed by a learned potential and then loosely by DFT, which in a few left the potential's cell as it was.", "In our tests the cohesive energies of 22 transition metals missed by 0.4 eV per atom on average, and a compound carries its elements' errors in proportion.", "The states at the Fermi level are averaged over about 0.1 eV.", "A label such as Pt1 counts that element's sites, in the structure's order.", "The formation energy is relative to ferromagnetic bcc Fe, fcc Pt and fcc Al.", "Our list of phases has no other structure of this formula, so none was compared.", "r²SCAN puts the magnetic metals Cr, Fe and Co too low in energy beside many of their compounds, so one that has been made can seem unstable, most of all where that element is among its competing phases. In our tests, the formation energies of CoSb, Co₂P, Zr₂Co, HfCo₂, FeGe, FeSi and Cr₃Si lay about 0.1 to 0.2 eV per atom above measured ones, but those of Pt's alloys with Cr or Fe (CrPt₃, FePt, FePt₃ and Fe₃Pt) lay about as far below.", "A non-collinear magnetic order, of which none was calculated, may be lower.", "r²SCAN can give a metal moments that are too large, or that the real one lacks, and can choose the wrong order."], "values": {"formation_energy_eV_per_atom": -0.532, "energy_above_hull_meV_per_atom": 10, "cohesive_energy_eV_per_atom": 5.7, "band_gap_eV": 0.0, "states_at_fermi_level_per_eV_per_atom": 0.44, "unenhanced_sommerfeld_coefficient_mJ_per_K2_per_mol_of_atoms": 1.03, "density_g_per_cm3": 16.02, "volume_Å3_per_atom": 14.43, "magnetic_order": "antiferromagnetic", "kind_of_order_is_decided_in_this_method": true, "net_moment_μB_per_formula_unit": 0.0, "formation_energy_with_spin_orbit_eV_per_atom": -0.507, "band_gap_with_spin_orbit_eV": 0.0, "states_at_fermi_level_with_spin_orbit_per_eV_per_atom": 0.42, "dimensions_of_bonding": 3, "is_polar": false, "nearest_neighbours_Å": {"Pt–Al": 2.55, "Fe–Pt": 2.64}, "neighbours": {"Fe": "10 Pt at 2.64 to 2.78 Å and 2 Al at 2.99 Å [cuboctahedron]", "Pt1": "4 Fe at 2.69 Å, 2 Al at 2.71 Å and 6 Pt (2 at 2.80 and 4 at 2.81 Å) [cuboctahedron]", "Pt2": "2 Al at 2.55 Å, 4 Fe at 2.68 to 2.78 Å and 6 Pt (4 at 2.81 and 2 at 2.89 Å)", "Pt3": "1 Al at 2.58 Å, 4 Fe (2 at 2.64 and 2 at 2.74 Å) and 7 Pt at 2.72 to 2.89 Å [cuboctahedron]", "Al": "8 Pt (4 at 2.55, 2 at 2.58 and 2 at 2.71 Å) and 4 Fe at 2.99 Å [distorted cuboctahedron]"}, "shortest_distances_of_other_pairs_Å": {"Fe–Fe": 3.61, "Al–Al": 3.99}, "lowest_mixture_of_other_formulas": [{"formula": "Pt2Al", "space_group": "Pmma", "share_of_atoms": 0.375, "formation_energy_eV_per_atom": -0.906, "structure_is_from": "the Materials Project"}, {"formula": "FePt", "space_group": "P4/mmm", "share_of_atoms": 0.375, "formation_energy_eV_per_atom": -0.341, "structure_is_from": "the Materials Project"}, {"formula": "FePt3", "space_group": "Pm-3m", "share_of_atoms": 0.25, "formation_energy_eV_per_atom": -0.297, "structure_is_from": "the Materials Project"}], "energy_above_that_mixture_meV_per_atom": 10}, "structure": {"cell": {"a": 5.418, "b": 10.688, "c": 3.987}, "sites": [["Fe", "4g", 0.1925, 0.1386, 0], ["Pt", "2b", 0, 0, 0.5], ["Pt", "4g", 0.2013, 0.3926, 0], ["Pt", "4h", 0.0565, 0.7394, 0.5], ["Al", "2d", 0, 0.5, 0.5]], "relaxed_in": "r²SCAN", "before_relaxation": {"source": "a calculated one from the Alexandria database", "space_group": "Pbam", "cell": {"a": 5.475, "b": 10.773, "c": 3.996}, "sites": [["Fe", "4g", 0.2014, 0.1381, 0], ["Pt", "2b", 0, 0, 0.5], ["Pt", "4g", 0.2072, 0.3921, 0], ["Pt", "4h", 0.0441, 0.7407, 0.5], ["Al", "2d", 0, 0.5, 0.5]]}}, "run_times": {"relaxation_and_ground_state": ["The learned potential PET-OMat, first guess at the structure, which DFT may not use (16 atoms): 14 s on 4 vCPUs (AMD EPYC).", "Our DFT code, r²SCAN single point, 2 runs (16 atoms): 30 s (48 k-points, spin-polarised) and 30 s (192 k-points, light settings) on 4 vCPUs (Intel Xeon).", "Our DFT code, r²SCAN single point, 18 runs (spin-polarised): from 20 s (16 atoms, 192 k-points, light settings) to 3.0 min (32 atoms, 240 k-points) on 16 vCPUs (Intel Xeon), summing to 16 min.", "Our DFT code, r²SCAN relaxation, 4 runs (spin-polarised): from 65 s (16 atoms, 180 k-points, 7 steps) to 2.0 min (32 atoms, 96 k-points, 5 steps) on 16 vCPUs (Intel Xeon), summing to 5.3 min.", "Our DFT code, r²SCAN single point with band energies (32 atoms, 240 k-points, bands at 108 k-points, spin-polarised): 1.9 min on 16 vCPUs (Intel Xeon).", "Our DFT code, r²SCAN single point with density of states (32 atoms, 54 k-points, 432-point k-mesh for the density of states, spin-polarised): 81 s on 16 vCPUs (Intel Xeon).", "Our DFT code, r²SCAN+SOC single point with density of states (32 atoms, 54 k-points, 432-point k-mesh for the density of states): 8.2 min on 16 vCPUs (Intel Xeon).", "Together these used 8.9 vCPU-hours."]}}